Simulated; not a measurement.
{"formula": "Mn3O5", "space_group": "P-1", "property": "Bader charges", "method": {"name": "r²SCAN+U (U = 1.7 eV on Mn), with Bader's analysis of the density", "program": "our DFT code", "known_error": "In our tests on over 100 crystals, our DFT code's and VASP's mean charges of an element differed by 0.01 e in the median, and by about 0.3 e at most, in perchlorates, where our DFT code's match a calculation with all the electrons."}, "notes": ["Sites are numbered by element in the order of the structure's list, and are given only where an element's atoms differ by 0.05 e or more.", "A Bader charge is not an oxidation state: in a salt it's usually smaller, and in an alloy it also counts how the atoms share the space.", "Our own script averages the atoms' charges, and gives any maximum of the density on a bond between two like atoms of a non-metal or metalloid to those atoms.", "Electrons between the atoms, as in an electride, count as an atom's unless the density has a maximum there.", "The remaining notes are on the crystal's structure and ground state.", "r²SCAN+U can choose the wrong magnetic order, or give one to a crystal that really has none."], "caution": "The crystal's structure or ground state is in some doubt; see the notes after the results.", "structure": {"cell": {"a": 5.017, "b": 5.43, "c": 7.298, "alpha": 108.82, "beta": 93.46, "gamma": 115.32}, "sites": [["Mn", "1a", 0, 0, 0], ["Mn", "1b", 0, 0, 0.5], ["Mn", "2i", 0.3735, 0.7327, 0.2822], ["Mn", "2i", 0.3712, 0.7633, 0.7884], ["O", "2i", 0.02, 0.3679, 0.1571], ["O", "2i", 0.2123, 0.9976, 0.2348], ["O", "2i", 0.2684, 0.8572, 0.5686], ["O", "2i", 0.3406, 0.3927, 0.6554], ["O", "2i", 0.4059, 0.1643, 0.9551]], "relaxed_in": "r²SCAN+U (U = 1.7 eV on Mn)", "starting_structure": "a guess, made by putting other elements into another crystal's structure, and relaxing or resizing it with learned potentials"}, "values": {"mean_charges_e": {"Mn": 1.89, "O": -1.14}, "charges_of_unlike_sites_e": {"Mn1": 1.97, "Mn2": 1.83, "Mn3": 1.83, "Mn4": 1.95, "O1": -1.12, "O2": -1.14, "O3": -1.17, "O4": -1.12, "O5": -1.12}, "mean_basin_volumes_Å3": {"Mn": 7.6, "O": 12.0}}, "ground_state": {"method": "r²SCAN+U", "program": "our DFT code", "energy_above_hull_meV_per_atom": 38, "magnetic_order": "ferromagnetic", "kind_of_order_is_decided_in_this_method": false}, "notes_on_the_results": {"notes": ["The remaining notes are on the crystal's structure and ground state.", "The magnetic order is undecided, since the lowest states are too close to rank with confidence.", "The crystal comes out as a metal with its U, which suits insulators: a U favours moments, and an order of charges or orbitals that would open a gap can be missed."]}, "run_times": {"this_property": ["Our DFT code, r²SCAN+U single point with Bader charges (16 atoms, 540 k-points, spin-polarised): 75 s on 16 vCPUs (AMD EPYC)."]}}